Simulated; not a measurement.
{"material": "amorphous SiO₂/largely crystalline HfO₂ with an oxide layer of 75% Ga and 25% Nd", "family": "dipole layers between amorphous silica and largely crystalline hafnia", "design": {"dopant": "Ga", "codopant": "Nd", "share": 25}, "added_cations_1e14_per_cm2": {"Ga": 5.44, "Nd": 1.81}, "method": "Learned potentials made this structure. NEP89 quenched the two films, and PET-MAD relaxed them, and then, with every mass set to 25 u, melted the middle of the stack at 5000 K, held it at 3200 K for 4.5 ps, cooled it to 1400 K in 9 ps and then to 100 K, and relaxed it. r²SCAN in our DFT code at 500 eV (PAW, Γ point, dipole correction) then relaxed it for up to 12 steps, towards 0.12 eV/Å. Atoms tagged 0 stayed where the potentials put them, and those tagged 2 moved as one body. The undoped stacks' and crystalline oxides' values were calculated beforehand in our DFT code, with the same PAW files. A threshold shift is the vacuum step of a blank, which is the same stack with a layer of HfO₂, less this stack's. The learned potential is poor for open 4f shells, so it melted La in place of Nd, and only the DFT relaxation tells the two apart. There Nd is trivalent, with its 4f electrons held in the core, so their levels are left out of the gap.", "check_against_measurements": "This method missed its check: for six elements, differences between mean shifts were 0.32 V off, where 0.25 was allowed and predicting no change gives 0.44. That supports a large change's direction, and not its size. The other quantities are unchecked. No measured shift was compared for Ga. No measured shift was compared for Nd.", "limits": "There is no silicon channel, gate metal or fixed charge, and the layer was put at the interface by hand. The potentials have no explicit long-range electrostatics. PET-MAD's energies favour large dipoles more than r²SCAN's do, so it probably exaggerates differences between layers. The slab's free faces can set its gap. The melt's height is fixed by an assumed volume for each oxide, which the added thickness mostly repeats.", "note": "This is one small glass. Its step scatters from glass to glass by 0.6 to 1.2 V, depending on the layer, so only the mean of many is a prediction. A state's shares are as our DFT code divides it among the atoms, and another division would give other shares.", "caution": "Some of these results are doubtful; see the notes after them.", "zero_of_the_shifts": "The blank only adds HfO₂ to HfO₂, which should shift nothing, yet its vacuum step lies 0.26 ± 0.05 V from that of the stack with no layer, for an unknown cause. So the zero of these shifts is unsure by about that much, and those from the blank were mostly more negative than the measured ones. This layer's mean shift is negative from the blank and positive from the stack with no layer, so the calculation doesn't show which way it moves a threshold.", "threshold_shift_of_all_cells_V": {"mean": -0.177, "standard_error": 0.075, "cells": 128, "mean_from_the_stack_with_no_layer": 0.088}, "r2SCAN": {"vacuum_step_hafnia_less_silica_eV": -1.394, "slab_gap_eV": 4.325, "highest_filled_state_shares": {"O": 0.94, "Si": 0.0, "Hf": 0.04, "Ga": 0.02, "Nd": 0.0}, "lowest_empty_state_shares": {"O": 0.51, "Si": 0.02, "Hf": 0.32, "Ga": 0.14, "Nd": 0.01}, "threshold_shift_V": 0.847, "largest_force_left_eV_per_angstrom": 0.103, "dopants": {"Ga": {"effective_coordination_number": 3.9, "oxygen_bond_angstrom": 1.84, "share_of_its_oxygens_on_Si": 0.52, "share_of_its_oxygens_on_Hf": 0.43}, "Nd": {"effective_coordination_number": 5.52, "oxygen_bond_angstrom": 2.378, "share_of_its_oxygens_on_Si": 0.5, "share_of_its_oxygens_on_Hf": 0.42}}, "Si_O_Si_bridges": 42, "oxygens_on_one_Si": 12, "O_O_bonds": 0}, "structure_from_the_learned_potentials": {"cell_angstrom": [10.5, 10.5, 29.0], "elements": "O O Si Si O O O O O Si O O O Si Si Si O O Si O Si O O Si O Si O Si O O O O O O O Si Si O Si O Si Si Si O O O Si Si O Si O O O O Si O O Si O O O O O O Si O O O O O Si O Hf O O O O Hf Hf Hf O O O O O Hf O Hf O Hf O O O O Hf Hf O O Hf O O O Hf Hf Hf O O O O Hf O O Hf O O Hf Hf O O O O O O O O Hf O Hf O O O O Hf O O O Hf Hf O Hf O O Hf O O Ga O O Nd Ga O Ga O O Ga O Ga O O Ga O O Nd O", "tags": "01011100010100111110101100111011011000000010000101000001101110110101001122121222111121212111222212121112122211222112112212211112111212212221121211111111111111111111", "positions_angstrom": [[4.548, 9.423, 6.355], [9.839, 3.558, 9.397], [1.286, 8.733, 8.964], [0.398, 2.386, 9.826], [2.372, 0.252, 13.177], [3.671, 0.821, 10.901], [8.358, 1.677, 8.526], [8.595, 7.397, 7.819], [8.01, 4.345, 7.631], [4.211, 6.32, 10.312], [7.079, 8.586, 5.866], [10.145, 1.373, 10.827], [4.397, 6.359, 8.742], [4.321, 5.8, 7.246], [4.377, 8.114, 12.525], [3.834, 0.499, 12.5], [9.036, 9.001, 9.987], [7.538, 5.321, 12.51], [0.115, 5.232, 14.634], [0.946, 1.65, 8.508], [9.366, 7.537, 9.363], [2.76, 8.645, 8.277], [5.94, 1.389, 9.765], [4.078, 3.279, 13.732], [8.089, 6.135, 5.64], [7.242, 4.876, 6.286], [8.98, 8.782, 16.526], [4.38, 1.853, 9.855], [4.774, 9.684, 12.693], [6.336, 0.711, 5.384], [4.225, 7.806, 10.932], [5.494, 7.018, 13.121], [6.229, 2.314, 7.423], [2.99, 7.856, 13.225], [2.798, 3.664, 12.787], [0.662, 1.818, 6.897], [0.393, 9.435, 6.29], [3.767, 2.085, 8.358], [6.037, 2.273, 5.825], [2.039, 2.406, 6.321], [8.977, 3.139, 8.095], [6.831, 1.205, 8.424], [0.945, 10.318, 13.812], [0.237, 0.528, 5.991], [6.647, 10.227, 7.803], [4.456, 2.57, 5.685], [3.451, 2.866, 6.94], [8.86, 6.275, 12.311], [1.895, 8.942, 5.848], [2.829, 3.939, 11.192], [9.952, 2.892, 6.812], [6.951, 3.549, 5.314], [3.434, 4.455, 7.222], [9.718, 8.455, 5.696], [8.378, 7.651, 6.232], [4.175, 3.292, 10.564], [1.505, 3.194, 10.665], [3.227, 8.516, 6.703], [10.293, 10.025, 12.753], [9.98, 5.228, 13.024], [1.1, 8.996, 14.852], [3.613, 6.975, 6.376], [5.265, 4.414, 13.362], [5.514, 5.564, 10.921], [6.135, 9.835, 6.305], [2.881, 5.501, 10.79], [0.512, 7.299, 9.141], [1.644, 5.663, 14.494], [0.296, 9.447, 7.903], [5.799, 5.492, 6.68], [5.962, 5.575, 12.454], [1.372, 9.537, 10.332], [1.525, 0.15, 22.156], [5.359, 8.904, 21.677], [6.521, 7.105, 19.963], [0.156, 0.153, 23.629], [9.2, 7.37, 19.407], [9.362, 1.899, 23.257], [1.524, 7.15, 22.155], [9.362, 8.898, 23.259], [1.242, 3.646, 20.053], [7.15, 0.472, 16.029], [3.999, 0.167, 19.9], [3.224, 7.142, 16.222], [5.405, 7.152, 23.635], [7.614, 7.053, 18.062], [8.216, 0.149, 23.685], [5.12, 5.393, 19.63], [2.636, 1.9, 21.873], [10.326, 5.435, 19.486], [1.261, 0.206, 19.908], [0.975, 0.386, 16.975], [0.157, 7.152, 23.63], [8.216, 3.65, 23.684], [4.109, 8.898, 23.26], [6.773, 7.15, 22.161], [8.88, 5.364, 18.024], [0.109, 5.405, 21.672], [2.586, 0.159, 18.344], [7.884, 1.9, 21.873], [0.312, 1.115, 14.617], [0.964, 2.649, 17.825], [7.677, 3.679, 18.164], [1.524, 3.65, 22.156], [5.169, 8.944, 19.566], [8.216, 7.149, 23.686], [5.405, 0.151, 23.634], [7.885, 5.401, 21.872], [3.91, 3.5, 15.288], [5.088, 1.885, 19.626], [7.887, 8.899, 21.873], [5.405, 3.651, 23.636], [4.108, 5.399, 23.262], [6.493, 1.896, 18.201], [6.946, 3.649, 16.201], [4.109, 1.898, 23.262], [7.576, 0.209, 17.928], [6.355, 5.411, 18.025], [0.11, 8.904, 21.673], [5.358, 5.404, 21.678], [1.23, 7.166, 20.054], [0.156, 3.651, 23.628], [2.964, 3.65, 23.684], [7.834, 2.244, 13.685], [3.54, 1.914, 18.092], [10.312, 1.937, 19.38], [6.521, 3.72, 19.979], [6.774, 0.149, 22.162], [6.519, 0.129, 19.998], [10.432, 3.659, 15.108], [1.294, 5.452, 18.126], [2.964, 0.149, 23.684], [2.636, 7.097, 18.157], [0.109, 1.904, 21.671], [2.638, 8.9, 21.869], [9.046, 2.015, 17.476], [9.361, 5.399, 23.258], [6.773, 3.65, 22.161], [5.358, 1.905, 21.678], [2.543, 3.742, 18.476], [6.606, 8.903, 18.084], [2.963, 7.149, 23.683], [10.46, 8.853, 19.635], [2.636, 5.4, 21.871], [1.068, 8.524, 17.933], [7.15, 2.088, 15.309], [9.211, 3.539, 19.672], [3.974, 3.658, 19.926], [5.172, 5.419, 15.872], [0.12, 2.064, 16.266], [7.078, 6.93, 16.05], [0.211, 9.297, 16.474], [9.866, 6.329, 15.516], [9.299, 0.014, 19.147], [8.532, 7.516, 15.108], [3.815, 5.258, 17.936], [10.224, 9.988, 10.945], [4.001, 7.141, 19.676], [8.679, 7.566, 13.265], [2.214, 7.356, 14.735], [3.668, 9.034, 18.06], [4.526, 1.768, 13.271], [9.735, 2.612, 12.95], [9.032, 6.526, 10.688]]}, "structure_after_r2SCAN": {"cell_angstrom": [10.5, 10.5, 29.0], "elements": "O O Si Si O O O O O Si O O O Si Si Si O O Si O Si O O Si O Si O Si O O O O O O O Si Si O Si O Si Si Si O O O Si Si O Si O O O O Si O O Si O O O O O O Si O O O O O Si O Hf O O O O Hf Hf Hf O O O O O Hf O Hf O Hf O O O O Hf Hf O O Hf O O O Hf Hf Hf O O O O Hf O O Hf O O Hf Hf O O O O O O O O Hf O Hf O O O O Hf O O O Hf Hf O Hf O O Hf O O Ga O O Nd Ga O Ga O O Ga O Ga O O Ga O O Nd O", "tags": "01011100010100111110101100111011011000000010000101000001101110110101001122121222111121212111222212121112122211222112112212211112111212212221121211111111111111111111", "positions_angstrom": [[4.548, 9.423, 6.355], [9.844, 3.571, 9.388], [1.286, 8.733, 8.964], [0.45, 2.442, 9.812], [2.384, 0.422, 13.141], [3.686, 0.973, 10.932], [8.358, 1.677, 8.526], [8.595, 7.397, 7.819], [8.01, 4.345, 7.631], [4.251, 6.425, 10.308], [7.079, 8.586, 5.866], [10.236, 1.444, 10.858], [4.397, 6.359, 8.742], [4.321, 5.8, 7.246], [4.389, 8.273, 12.45], [3.866, 0.655, 12.523], [9.049, 9.023, 9.961], [7.53, 5.464, 12.551], [0.169, 5.342, 14.418], [0.946, 1.65, 8.508], [9.361, 7.559, 9.326], [2.76, 8.645, 8.277], [5.954, 1.435, 9.767], [4.064, 3.432, 13.763], [8.089, 6.135, 5.64], [7.242, 4.876, 6.286], [9.112, 8.872, 16.387], [4.407, 1.945, 9.85], [4.801, 9.831, 12.686], [6.336, 0.711, 5.384], [4.328, 7.941, 10.855], [5.453, 7.15, 13.111], [6.229, 2.314, 7.423], [2.939, 8.036, 13.029], [2.823, 3.742, 12.746], [0.662, 1.818, 6.897], [0.393, 9.435, 6.29], [3.767, 2.085, 8.358], [6.037, 2.273, 5.825], [2.039, 2.406, 6.321], [8.977, 3.139, 8.095], [6.831, 1.205, 8.424], [0.956, 10.43, 13.705], [0.237, 0.528, 5.991], [6.647, 10.227, 7.803], [4.456, 2.57, 5.685], [3.451, 2.866, 6.94], [8.866, 6.343, 12.197], [1.895, 8.942, 5.848], [2.872, 4.047, 11.157], [9.952, 2.892, 6.812], [6.951, 3.549, 5.314], [3.434, 4.455, 7.222], [9.718, 8.455, 5.696], [8.378, 7.651, 6.232], [4.217, 3.419, 10.497], [1.562, 3.307, 10.583], [3.227, 8.516, 6.703], [10.316, 10.011, 12.69], [10.006, 5.273, 12.83], [1.174, 9.147, 14.767], [3.613, 6.975, 6.376], [5.257, 4.565, 13.384], [5.548, 5.669, 10.923], [6.135, 9.835, 6.305], [2.923, 5.629, 10.829], [0.512, 7.299, 9.141], [1.682, 5.81, 14.28], [0.296, 9.447, 7.903], [5.799, 5.492, 6.68], [5.961, 5.712, 12.46], [1.386, 9.565, 10.311], [1.694, 0.352, 21.934], [5.529, 9.106, 21.455], [6.701, 7.301, 19.746], [0.326, 0.356, 23.407], [9.386, 7.564, 19.17], [9.531, 2.102, 23.035], [1.694, 7.352, 21.933], [9.531, 9.101, 23.037], [1.426, 3.833, 19.807], [7.288, 0.651, 15.857], [4.149, 0.33, 19.684], [3.344, 7.28, 16.001], [5.574, 7.355, 23.413], [7.794, 7.26, 17.836], [8.386, 0.352, 23.463], [5.287, 5.586, 19.415], [2.806, 2.102, 21.651], [10.497, 5.617, 19.262], [1.428, 0.407, 19.705], [1.076, 0.626, 16.832], [0.327, 7.355, 23.408], [8.386, 3.853, 23.462], [4.279, 9.101, 23.038], [6.943, 7.352, 21.939], [9.033, 5.542, 17.833], [0.279, 5.608, 21.45], [2.746, 0.289, 18.138], [8.054, 2.103, 21.651], [0.256, 1.23, 14.455], [1.053, 2.959, 17.558], [7.815, 3.877, 17.96], [1.694, 3.852, 21.934], [5.344, 9.121, 19.349], [8.386, 7.352, 23.464], [5.575, 0.354, 23.412], [8.055, 5.603, 21.65], [3.872, 3.717, 15.307], [5.198, 2.074, 19.417], [8.057, 9.102, 21.651], [5.575, 3.854, 23.413], [4.278, 5.602, 23.039], [6.602, 2.101, 18.005], [7.014, 3.824, 16.011], [4.279, 2.101, 23.04], [7.713, 0.424, 17.759], [6.516, 5.614, 17.807], [0.28, 9.107, 21.451], [5.528, 5.607, 21.456], [1.406, 7.37, 19.836], [0.326, 3.854, 23.406], [3.134, 3.853, 23.462], [7.785, 2.415, 13.471], [3.636, 2.067, 17.895], [10.498, 2.15, 19.145], [6.683, 3.93, 19.769], [6.944, 0.351, 21.94], [6.673, 0.335, 19.783], [10.502, 3.766, 14.867], [1.456, 5.674, 17.905], [3.134, 0.352, 23.462], [2.808, 7.293, 17.96], [0.279, 2.107, 21.449], [2.808, 9.103, 21.647], [9.164, 2.2, 17.293], [9.53, 5.602, 23.036], [6.942, 3.853, 21.939], [5.528, 2.108, 21.455], [2.709, 3.936, 18.186], [6.783, 9.103, 17.894], [3.133, 7.352, 23.461], [10.616, 9.055, 19.438], [2.806, 5.603, 21.649], [1.283, 8.788, 17.758], [7.202, 2.258, 15.122], [9.371, 3.718, 19.469], [4.126, 3.854, 19.671], [5.303, 5.615, 15.748], [0.213, 2.249, 16.068], [7.165, 7.126, 15.848], [0.3, 9.52, 16.357], [9.886, 6.397, 15.31], [9.462, 0.199, 18.931], [8.635, 7.663, 14.914], [3.987, 5.478, 17.73], [10.236, 10.034, 10.897], [4.171, 7.337, 19.482], [8.778, 7.684, 13.081], [2.26, 7.487, 14.571], [3.876, 9.202, 17.82], [4.538, 1.909, 13.346], [9.736, 2.737, 12.826], [8.958, 6.516, 10.571]]}, "notes_on_the_results": {"known_limit": "Where our DFT code holds a lanthanide's 4f shell in the core, it uses pslibrary's PAW files with an added f projector. That projector was set by agreement with VASP, so a repeat in VASP isn't wholly independent. "}, "run_times": ["melt and quench of 2 cells with the learned potential PET-MAD, 64 runs (164 atoms): 2,640 to 5,559 s each on 4 vCPUs (AMD EPYC, Intel Xeon).", "r²SCAN relaxation in our DFT code, 128 runs (164 atoms): 117 to 1,167 s each on 16 vCPUs (AMD EPYC, Intel Xeon).", "HSE06 single point in our DFT code, 4 runs (164 atoms): 481 to 775 s each on 16 vCPUs (AMD EPYC, Intel Xeon)."]}